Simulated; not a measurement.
{"formula": "Ta3GaSi", "space_group": "Cmmm", "property": "electric field gradients and quadrupole couplings", "method": {"name": "r²SCAN", "program": "dft", "known_error": "In our tests on 74 crystals, 83 quadrupole couplings of various elements lay typically 10% from the measured ones, and within 25% four times in five, though small ones can be far off."}, "notes": ["The gradients are for atoms at rest. Vzz is the tensor's principal value of largest size. A coupling is the size of eQVzz/h, for the isotope's tabulated quadrupole moment Q (Stone, IAEA, INDC(NDS)-0833, 2021). A site's number counts its element's sites in the structure's order.", "Spin–orbit coupling is left out, which can move the gradients at and beside Ta. In our tests it moved some heavy elements' by next to nothing, and Bi's in Bi₂Se₃ by over half."], "caution": "Some of these results are doubtful; see the notes after them.", "structure": {"cell": {"a": 9.516, "b": 9.649, "c": 3.485}, "sites": [["Ta", "4e", 0.25, 0.25, 0], ["Ta", "4h", 0.1663, 0, 0.5], ["Ta", "4j", 0, 0.3182, 0.5], ["Ga", "4g", 0.3731, 0, 0], ["Si", "4i", 0, 0.1251, 0]], "relaxed_in": "r²SCAN", "starting_structure": "a calculated one, made by putting other elements into a structure from the Materials Project or the Crystallography Open Database and relaxing it with the learned potential PET-OMat"}, "values": {"sites": {"Ta1": {"Vzz_1e21_V_per_m2": 6.05, "asymmetry": 0.62, "isotope": "181Ta", "quadrupole_coupling_size_MHz": 463, "highest_NQR_line_MHz": 95.3}, "Ta2": {"Vzz_1e21_V_per_m2": -5.65, "asymmetry": 0.18, "isotope": "181Ta", "quadrupole_coupling_size_MHz": 433, "highest_NQR_line_MHz": 92.5}, "Ta3": {"Vzz_1e21_V_per_m2": 9.6, "asymmetry": 0.66, "isotope": "181Ta", "quadrupole_coupling_size_MHz": 736, "highest_NQR_line_MHz": 150}, "Ga": {"Vzz_1e21_V_per_m2": -3.29, "asymmetry": 0.21, "Vzz_axis": "along b", "isotope": "69Ga", "quadrupole_coupling_size_MHz": 13.6, "highest_NQR_line_MHz": 6.85}, "Si": {"Vzz_1e21_V_per_m2": 1.16, "asymmetry": 0.5}}}, "ground_state": {"method": "r²SCAN", "program": "dft", "energy_above_hull_meV_per_atom": 22, "magnetic_order": "none"}, "notes_on_the_results": {"notes": ["By Löwdin's projections, Ga's p orbital along the axis of Vzz holds 0.93 electrons, and the two across it 0.84 each on average. These counts move charge from anions to cations, so they compare only between sites with like neighbours, and to about 0.03 electron. In our tests an imbalance of under 0.2 electron followed the gradient poorly.", "At Ta1, Ta2, Ta3 and Si, a coarser mesh of k-points may change the gradient by up to a quarter, or by 0.04 × 10²¹ V/m² where it is small."]}, "run_times": {"this_property": ["r²SCAN single point with electric field gradients, 2 runs (10 atoms): 14 s (1,200 k-points) and 22 s (2,448 k-points) on 16 vCPUs (AMD EPYC).", "r²SCAN single point (10 atoms, 576 k-points): 37 s on 4 vCPUs (AMD EPYC).", "Together these used 12 vCPU-minutes."]}}